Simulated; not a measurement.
{"formula": "Sr3MgIn", "space_group": "Cmcm", "property": "relaxed structure and formation energy", "method": {"name": "r²SCAN", "program": "dft", "known_error": "On alloys and other crystals with few anions or none in our tests, it missed measured formation enthalpies by 0.05 eV per atom and volumes by 1.5% on average. Its competing phases and elements may have used any of our builds. Put on one zero, their energies agreed within 0.13 meV per atom in nine of ten, but about one magnetic run in fifty ended in another state."}, "notes": ["A learned potential took the relaxation's first steps, and DFT finished it. No distortion of lower symmetry was looked for, except any that an order of spins or orbitals brings, so the crystal may be unstable against one.", "The hull is built from a list of measured and predicted phases of these elements, in the same method. Most of those were relaxed by a learned potential and then loosely by DFT, which in a few left the potential's cell as it was.", "The states at the Fermi level are averaged over about 0.1 eV.", "A label such as Sr1 counts that element's sites, in the structure's order.", "The formation energy is relative to fcc Sr (ferromagnetic in r²SCAN, unlike the real metal; the moments lower that metal by about 8 meV per Sr atom), hcp Mg and tetragonal In.", "Our list of phases has no other structure of this formula, so none was compared."], "values": {"formation_energy_eV_per_atom": -0.262, "energy_above_hull_meV_per_atom": 45, "cohesive_energy_eV_per_atom": 2.16, "band_gap_eV": 0.0, "states_at_fermi_level_per_eV_per_atom": 0.66, "unenhanced_sommerfeld_coefficient_mJ_per_K2_per_mol_of_atoms": 1.56, "density_g_per_cm3": 3.44, "volume_Å3_per_atom": 38.79, "magnetic_order": "none", "dimensions_of_bonding": 3, "is_polar": false, "nearest_neighbours_Å": {"Sr–In": 3.53, "Sr–Mg": 3.54}, "neighbours": {"Sr1": "2 In at 3.53 Å, 2 Mg at 3.54 Å and 9 Sr (1 at 4.00, 4 at 4.14 and 4 at 4.42 Å)", "Sr2": "4 Mg at 3.55 Å, 4 In (2 at 3.56 and 2 at 3.57 Å) and 6 Sr (1 at 4.00, 1 at 4.01 and 4 at 4.14 Å)", "Sr3": "2 In at 3.53 Å, 2 Mg at 3.54 Å and 9 Sr (1 at 4.01, 4 at 4.14 and 4 at 4.42 Å)", "Mg": "8 Sr (4 at 3.54 and 4 at 3.55 Å)", "In": "8 Sr (4 at 3.53, 2 at 3.56 and 2 at 3.57 Å)"}, "lowest_mixture_of_other_formulas": [{"formula": "Sr28In11", "space_group": "Imm2", "share_of_atoms": 0.678, "formation_energy_eV_per_atom": -0.388, "structure_is_from": "the Materials Project"}, {"formula": "SrMg2", "space_group": "P6_3/mmc", "share_of_atoms": 0.287, "formation_energy_eV_per_atom": -0.111, "structure_is_from": "the Materials Project"}, {"formula": "Sr2MgIn", "space_group": "Cmcm", "share_of_atoms": 0.035, "formation_energy_eV_per_atom": -0.357, "structure_is_by_analogy": true}], "energy_above_that_mixture_meV_per_atom": 45}, "structure": {"cell": {"a": 5.854, "b": 22.646, "c": 5.851}, "sites": [["Sr", "4c", 0, 0.0731, 0.25], ["Sr", "4c", 0, 0.2498, 0.25], ["Sr", "4c", 0, 0.4269, 0.25], ["Mg", "4c", 0, 0.6612, 0.25], ["In", "4c", 0, 0.8397, 0.25]], "relaxed_in": "r²SCAN", "before_relaxation": {"source": "a calculated one from the Alexandria database", "space_group": "Cmcm", "cell": {"a": 5.859, "b": 22.482, "c": 5.859}, "sites": [["Sr", "4c", 0, 0.0713, 0.25], ["Sr", "4c", 0, 0.2496, 0.25], ["Sr", "4c", 0, 0.4284, 0.25], ["Mg", "4c", 0, 0.6601, 0.25], ["In", "4c", 0, 0.8412, 0.25]]}}, "notes_on_the_results": {"notes": ["The relaxed crystal is itself among the listed phases, one from Alexandria.", "No moments survive from a start with parallel spins."]}, "run_times": {"relaxation_and_ground_state": ["The learned potential PET-MAD, first guess at the structure, which DFT may not use (10 atoms): 11 s on 4 vCPUs (Intel Xeon).", "r²SCAN single point, 3 runs (10 atoms): from 11 s (120 k-points, light settings) to 40 s (32 k-points, spin-polarised) on 4 vCPUs (AMD EPYC), summing to 70 s.", "r²SCAN relaxation, 2 runs (10 atoms): 14 s (100 k-points, 7 steps) and 14 s (280 k-points, 4 steps) on 16 vCPUs (AMD EPYC).", "r²SCAN single point with band energies (10 atoms, 128 k-points, bands at 102 k-points): 13 s on 16 vCPUs (AMD EPYC).", "Together these used 16 vCPU-minutes."]}}